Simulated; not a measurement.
{"formula": "Cr2Mn4Ga3N3", "space_group": "C2/c", "property": "magnetic ground state among collinear orders", "method": {"name": "r²SCAN", "program": "dft", "known_error": "On metals of V to Ni other than oxides and halides in our tests, it told rightly whether a magnet has a net moment or is an antiferromagnet in 82 of 96, made strong magnets' net moments 14% too large on average, and gave moments to 13 of 22 that have no magnetic order. Its competing phases and elements may have used any of our builds. Put on one zero, their energies agreed within 0.13 meV per atom in nine of ten, but about one magnetic run in fifty ended in another state."}, "notes": ["The moments are spins alone, and a site's is that within a sphere whose radius is about 0.4 of its atom's shortest bond.", "A label such as Mn1 counts that element's sites, in the structure's order.", "Plain r²SCAN's moments in the antiferromagnetic metals that we tested were about right where the measured ones are large, but 1 to 2 μB too high where those are about 2 μB or less. Plain r²SCAN also gives moments, small or large, to many metals that have no magnetic order.", "r²SCAN's large moments on Mn made several metals' volumes over 5% too large in our tests."], "caution": "Some of these results are doubtful; see the notes after them.", "structure": {"cell": {"a": 8.773, "b": 5.099, "c": 13.223, "beta": 102.75}, "sites": [["Cr", "8f", 0.0544, 0.0844, 0.9101], ["Mn", "8f", 0.1132, 0.4192, 0.0894], ["Mn", "8f", 0.2189, 0.4149, 0.4104], ["Ga", "4e", 0, 0.5779, 0.25], ["Ga", "8f", 0.1694, 0.0861, 0.2496], ["N", "4c", 0.25, 0.25, 0], ["N", "8f", 0.0805, 0.2411, 0.5001]], "relaxed_in": "r²SCAN", "starting_structure": "a calculated one from the Open Quantum Materials Database"}, "values": {"magnetic_order": "antiferromagnetic", "kind_of_order_is_decided_in_this_method": true, "net_moment_μB_per_formula_unit": 0.0, "site_moments_μB": {"Cr": [2.37, -2.37], "Mn1": [3.23, -3.23], "Mn2": [3.23, -3.23], "Ga1": [0.06, -0.06], "Ga2": [0.07, -0.07]}, "list_of_orders": [{"order": "the ground state's order (spins opposed in all of the Mn1–Mn1 pairs at 2.85 Å, all of the Mn1–Mn2 pairs at 2.85 Å, all of the Mn2–Mn2 pairs at 2.86 Å, none of the Cr–Mn2 pairs at 2.87 Å, all of the Cr–Cr pairs at 4.08 Å, all of the Mn1–Mn1 pairs at 4.10 Å, all of the Mn1–Mn2 pairs at 4.11 Å, none of the Cr–Cr pairs at 4.13 Å and none of the Mn1–Mn2 pairs at 4.14 Å)", "energy_meV_per_magnetic_atom": -234}, {"order": "Cr opposed to Mn (spins opposed in none of the Mn1–Mn1 pairs at 2.85 Å, none of the Mn1–Mn2 pairs at 2.85 Å, none of the Mn2–Mn2 pairs at 2.86 Å, all of the Cr–Mn2 pairs at 2.87 Å, none of the Cr–Cr pairs at 4.08 Å, none of the Mn1–Mn1 pairs at 4.10 Å, none of the Mn1–Mn2 pairs at 4.11 Å, none of the Cr–Cr pairs at 4.13 Å and none of the Mn1–Mn2 pairs at 4.14 Å)", "energy_meV_per_magnetic_atom": -192}, {"order": "spins opposed in none of the Mn1–Mn1 pairs at 2.85 Å, all of the Mn1–Mn2 pairs at 2.85 Å, none of the Mn2–Mn2 pairs at 2.86 Å, all of the Cr–Mn2 pairs at 2.87 Å, none of the Cr–Cr pairs at 4.08 Å, none of the Mn1–Mn1 pairs at 4.10 Å, all of the Mn1–Mn2 pairs at 4.11 Å, none of the Cr–Cr pairs at 4.13 Å and all of the Mn1–Mn2 pairs at 4.14 Å", "energy_meV_per_magnetic_atom": -155}, {"order": "spins opposed in all of the Mn1–Mn1 pairs at 2.85 Å, all of the Mn1–Mn2 pairs at 2.85 Å, all of the Mn2–Mn2 pairs at 2.86 Å, all of the Cr–Mn2 pairs at 2.87 Å, all of the Cr–Cr pairs at 4.08 Å, all of the Mn1–Mn1 pairs at 4.10 Å, all of the Mn1–Mn2 pairs at 4.11 Å, none of the Cr–Cr pairs at 4.13 Å and none of the Mn1–Mn2 pairs at 4.14 Å", "energy_meV_per_magnetic_atom": -20}, {"order": "parallel spins", "energy_meV_per_magnetic_atom": 0}]}, "ground_state": {"method": "r²SCAN", "program": "dft", "energy_above_hull_meV_per_atom": 60}, "notes_on_the_results": {"notes": ["By their coarse meshes of k-points, the list's energies can be several meV off.", "Spins are opposed in all of the Mn1–Mn1 pairs at 2.85 Å and in all of the Mn1–Mn2 pairs at 2.85 Å. The pairs that N bridges at over 140° are Cr–N–Cr at 4.08 Å (180°), all opposed; Cr–N–Mn at 4.10 Å (178°), all parallel; and Mn–N–Mn at 4.11 Å (176 to 180°) and 4.13 Å (180°), all opposed.", "This is the lowest state found from 86 collinear starts. The list's distances and energies, per Cr or Mn atom, are from rougher runs with fewer k-points, on one structure close to the final one. With the two compared states relaxed and with the full k-points, this state lies 203 meV per Cr or Mn atom below parallel spins. The list leaves out further states, from −153 up."]}}